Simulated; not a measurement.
{"formula": "CaY2S4", "space_group": "Fd-3m", "property": "band gap", "method": {"name": "HSE06, without phonons or spin–orbit coupling, but for the values that name the coupling", "program": "dft", "known_error": "In our tests on 150 semiconductors to which it gave 1 to 4 eV, HSE06 missed the measured gap by 0.3 eV on average, and was up to about 1 eV too narrow in ionic ones."}, "caution": "The crystal's structure or ground state is in some doubt; see the notes after the results.", "values": {"band_gap_eV": 3.51, "gap_type": "direct", "valence_top_at": "Γ", "conduction_bottom_at": "Γ", "least_direct_gap_eV": 3.51, "band_gap_with_spin_orbit_eV": 3.48}, "structure": {"origin_choice": 2, "cell": {"a": 11.443}, "sites": [["Ca", "8a", 0.125, 0.125, 0.125], ["Y", "16d", 0.5, 0.5, 0.5], ["S", "32e", 0.2608, 0.2608, 0.2608]], "relaxed_in": "r²SCAN+rVV10", "starting_structure": "a calculated one from the Open Quantum Materials Database"}, "ground_state": {"method": "r²SCAN+rVV10", "program": "dft", "energy_above_hull_meV_per_atom": 63, "band_gap_eV": 2.88, "magnetic_order": "none"}, "notes_on_the_results": {"notes": ["The gap with spin–orbit coupling is HSE06's, less the 0.03 eV that the coupling takes from the gap in r²SCAN on this structure.", "The remaining notes are on the crystal's structure and ground state.", "Another structure of this formula, one from the Materials Project in space group Pnma, lies 63 meV per atom below the crystal."]}, "run_times": {"this_property": ["HSE06 single point with band energies (14 atoms, 3×3×3 k-mesh, bands at 4 k-points): 20 s on 16 vCPUs (Intel Xeon).", "r²SCAN single point, 2 runs (14 atoms): 6 s (3×3×3 k-mesh) and 6 s (5×5×5 k-mesh) on 4 vCPUs (Intel Xeon).", "r²SCAN single point with band energies, 2 runs (14 atoms, 3×3×3 k-mesh): 7 s (bands at 10 k-points) and 11 s (bands at 22 k-points) on 4 vCPUs (Intel Xeon).", "r²SCAN+SOC single point with band energies (14 atoms, 3×3×3 k-mesh, with a search for the band edges over many further k-points): 12 s on 16 vCPUs (Intel Xeon).", "Together these used 11 vCPU-minutes.", "Of these, the runs added for a study of the band edges with spin–orbit coupling (methods run: r²SCAN, r²SCAN+SOC) used 5.2 vCPU-minutes.", "A calculation may also rest on runs that weren't added for it."]}}